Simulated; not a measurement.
{"formula": "ScAs3O9", "space_group": "Cc", "property": "Seebeck coefficient against doping and temperature", "of": {"carriers": "electrons"}, "method": {"name": "Boltzmann equation at a constant relaxation time, on r²SCAN's bands with spin–orbit coupling", "program": "The DFT code and BoltzTraP2 26.3.1", "known_error": "In our only tests with gaps over 1 eV in r²SCAN, on three oxides and TiCoSb, whose gaps reach 2.2 eV, it fell short of all 14 measured coefficients, typically by a third."}, "notes": ["BoltzTraP2 interpolated the bands from 139 k-points that symmetry leaves distinct, and misses further points near the edges by about 1 meV.", "Each mass is that of one parabolic band with as many electrons and the same conductivity or Seebeck coefficient.", "The values without an axis are for grains of all orientations side by side. In so low a symmetry the axes are the conductivity's principal ones, which are found anew at each doping and temperature.", "While one sign of carrier conducts, the coefficient depends on how the relaxation time changes with energy, and not on its length. The second set of values has scattering in proportion to the density of states, which in doped crystals missed measurements by more, nearly always falling short, and sometimes had the wrong sign.", "The highest power factor is sought among the dopings of 10¹⁷ to 10²¹ per cm³ that give the coefficient the carriers' own sign, and leave the Fermi level within 0.5 eV of the gap.", "Doping only moves the Fermi level in the static crystal's bands, which is crude at 10²¹ per cm³. Phonon drag and polarons are left out, and whether the crystal can be so doped or so heated isn't calculated.", "The remaining notes are on the crystal's structure and ground state.", "The gap in r²SCAN is typically 20 to 30% too narrow, by our tests."], "structure": {"cell": {"a": 14.098, "b": 6.803, "c": 10.083, "beta": 127.53}, "sites": [["Sc", "4a", 0, 0.2323, 0], ["As", "4a", 0.1373, 0.107, 0.8233], ["As", "4a", 0.2382, 0.4435, 0.7203], ["As", "4a", 0.3606, 0.0791, 0.6731], ["O", "4a", 0.0259, 0.1107, 0.8338], ["O", "4a", 0.1296, 0.0526, 0.1952], ["O", "4a", 0.1483, 0.3425, 0.7673], ["O", "4a", 0.1521, 0.3935, 0.0761], ["O", "4a", 0.2519, 0.2579, 0.6124], ["O", "4a", 0.2784, 0.0954, 0.0162], ["O", "4a", 0.3664, 0.488, 0.3941], ["O", "4a", 0.4019, 0.0255, 0.3474], ["O", "4a", 0.4621, 0.1721, 0.6605]], "relaxed_in": "r²SCAN", "starting_structure": "a calculated one from the Alexandria database"}, "values": {"net_doping_per_cm3": [1e+18, 1e+19, 1e+20, 1e+21], "seebeck_coefficient_microvolt_per_K": {"300 K": [-434, -242, -86, -14], "600 K": [-526, -330, -149, -27], "900 K": [-580, -382, -194, -44]}, "seebeck_coefficient_with_scattering_by_density_of_states_microvolt_per_K": {"300 K": [-381, -193, -52, 18], "600 K": [-470, -275, -99, 25], "900 K": [-521, -324, -137, 16]}, "seebeck_coefficient_by_axis_microvolt_per_K": {"best conducting": {"300 K": [-435, -242, -86, -21], "600 K": [-528, -331, -151, -37], "900 K": [-583, -386, -198, -57]}, "second": {"300 K": [-434, -242, -85, -8], "600 K": [-526, -329, -148, -15], "900 K": [-577, -380, -190, -31]}, "third": {"300 K": [-434, -241, -85, -14], "600 K": [-525, -328, -148, -26], "900 K": [-578, -380, -192, -42]}}, "conductivity_over_relaxation_time_1e18_per_ohm_m_s": {"300 K": [0.043, 0.42, 3.9, 23], "600 K": [0.039, 0.39, 3.7, 21], "900 K": [0.035, 0.35, 3.2, 18]}, "conductivity_over_relaxation_time_by_axis_1e18_per_ohm_m_s": {"best conducting": {"300 K": [0.045, 0.45, 4.2, 27], "600 K": [0.042, 0.42, 4.0, 25], "900 K": [0.038, 0.38, 3.5, 21]}, "second": {"300 K": [0.045, 0.44, 4.1, 23], "600 K": [0.041, 0.41, 3.8, 20], "900 K": [0.036, 0.36, 3.4, 17]}, "third": {"300 K": [0.038, 0.37, 3.5, 19], "600 K": [0.035, 0.34, 3.2, 17], "900 K": [0.03, 0.3, 2.8, 15]}}, "fermi_level_above_the_conduction_band_bottom_eV": {"300 K": [-0.06, 0.0, 0.11, 0.43], "600 K": [-0.19, -0.06, 0.09, 0.41], "900 K": [-0.34, -0.16, 0.05, 0.37]}, "conductivity_mass_in_electron_masses": {"300 K": [0.66, 0.67, 0.72, 1.2], "600 K": [0.72, 0.72, 0.77, 1.4], "900 K": [0.81, 0.81, 0.87, 1.6]}, "seebeck_mass_in_electron_masses": {"300 K": [0.63, 0.63, 0.65, 0.48], "600 K": [0.64, 0.64, 0.65, 0.45], "900 K": [0.65, 0.65, 0.65, 0.5]}, "highest_power_factor_over_relaxation_time_1e10_W_per_m_K2_s": {"300 K": 3.2, "600 K": 8.2, "900 K": 13}, "doping_at_that_power_factor_per_cm3": {"300 K": 4e+19, "600 K": 1e+20, "900 K": 2e+20}, "seebeck_coefficient_at_that_power_factor_microvolt_per_K": {"300 K": -137, "600 K": -147, "900 K": -162}, "gap_of_these_bands_eV": 4.15}, "ground_state": {"method": "r²SCAN", "program": "dft", "energy_above_hull_meV_per_atom": 20, "magnetic_order": "none"}, "notes_on_the_results": {"notes": ["The bands have a gap of 4.15 eV, against a gap of 4.15 eV without spin–orbit coupling.", "Within 0.3 eV of their bottom, the conduction bands have minima at Γ (one valley)."]}, "run_times": {"this_property": ["r²SCAN+SOC single point with band energies, 3 runs (26 atoms, 30 k-points): from 44 s (bands at 12 k-points) to 3.9 min (bands at 132 k-points) on 16 vCPUs (Intel Xeon), summing to 5.5 min.", "BoltzTraP2, band interpolation and Boltzmann transport (26 atoms, 42 bands, 139 irreducible k-points): 12 s on 4 vCPUs (AMD EPYC).", "BoltzTraP2, band interpolation and search for valleys (26 atoms, 42 bands, 139 irreducible k-points): 4 s on 4 vCPUs (AMD EPYC).", "Together these used 89 vCPU-minutes."]}}